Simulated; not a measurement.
{"formula": "KCl", "space_group": "Fm-3m", "property": "the optical frequencies, with the atoms that move in each", "method": {"name": "lattice dynamics at Γ, starting from the crystal as relaxed in AM05", "program": "VASP 6.6.1", "run_in": "AM05", "as_run": ["VASP calculated the vibrations at Γ from displacements in AM05, for the relaxed crystal."], "in_general": "The harmonic frequencies at the zone centre of the primitive cell are calculated in the ground state's own method and magnetic order, for a metal or an insulator. They leave out the longitudinal shift, anharmonicity and the rest of the zone, so they can't show that a crystal is stable. Against 15 or more crystals' measurements, r²SCAN's and HSE06's highest frequency was typically 2 or 3% off, more if soft. Our DFT code gives the force constants, or VASP the forces on displaced atoms, from which our own scripts take them. The scripts impose the crystal's symmetry and the acoustic sum rule, and find the modes."}, "notes": ["VASP calculated the vibrations at Γ from displacements in AM05, for the relaxed crystal."], "values": {"lowest_optical_vibration_at_Γ_in_cm⁻¹": 123, "highest_vibration_at_Γ_without_the_longitudinal_shift_in_cm⁻¹": 123}, "structure": {"cell": {"a": 6.345}, "sites": [["K", "4a", 0, 0, 0], ["Cl", "4b", 0.5, 0.5, 0.5]], "relaxed_in": "AM05", "starting_structure": "a measured one from the Crystallography Open Database"}, "notes_on_the_results": {"notes": ["Optical vibrations at Γ in cm⁻¹: 123 (×3). Its kinetic energy is 52% Cl and 48% K. In a polar crystal these are the transverse frequencies.", "Each element's frequency in cm⁻¹, if one of its atoms moved in every primitive cell, all in step, with the other atoms held, as a root mean square over sites and directions: K 85 and Cl 89. The root mean square of all the frequencies at Γ, with the three acoustic ones as zero, is 87 cm⁻¹."]}, "run_times": {"this_calculation": ["VASP, AM05 forces in one displaced cell for Γ phonons, 2 runs (2 atoms, 5×5×5 k-mesh): 19 to 22 s each on 16 vCPUs (Intel Xeon)."]}}